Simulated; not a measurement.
{"formula": "Ag2CdSiSe4", "space_group": "I-42m", "property": "pair of antisites", "of": {"defect": "Ag and Cd on each other's sites", "charge": 0}, "method": {"name": "r²SCAN+rVV10 supercell, relaxed in a fixed cell", "program": "dft", "known_error": "It wasn't checked against measurement; in our tests larger cells changed it by up to 0.52 eV, and may change it by more where the two atoms aren't neighbours or leave their sites."}, "notes": ["Two nearby atoms of unlike elements, from among Ag, Cd and Si, were exchanged in a supercell of 64 atoms that repeats every 11.6 Å, and all atoms were relaxed in the fixed cell.", "Only the neutral defect was calculated, though in a crystal with a gap a charged one may cost less.", "The remaining notes are on the crystal's structure and ground state.", "Another structure of this formula, one from our own calculations in space group I-4, lies 12 meV per atom below the crystal.", "r²SCAN+rVV10 puts Cu's and Ag's filled d levels too high, so such a compound's gap is typically 0.6 to 1.1 eV too narrow, and can close."], "values": {"energy_to_exchange_two_nearby_atoms_eV": 0.16}, "structure": {"cell": {"a": 5.805, "c": 12.01}, "sites": [["Ag", "4d", 0, 0.5, 0.25], ["Cd", "2a", 0, 0, 0], ["Si", "2b", 0, 0, 0.5], ["Se", "8i", 0.2217, 0.2217, 0.3846]], "relaxed_in": "r²SCAN+rVV10", "starting_structure": "a calculated one, made by putting other elements into a structure from the Materials Project or the Crystallography Open Database and relaxing it with the learned potential PET-OMat"}, "ground_state": {"method": "r²SCAN+rVV10", "program": "dft", "energy_above_hull_meV_per_atom": 30, "magnetic_order": "none"}, "notes_on_the_results": {"notes": ["The cheapest pair is Ag–Cd (4.18 Å), whose exchange takes 0.16 eV.", "The mean distance to the atoms that were nearest to each site goes from 2.62 to 2.65 Å with Cd on Ag's site (4 Se) and from 2.67 to 2.65 Å with Ag on Cd's site (4 Se).", "The crystal's gap in r²SCAN+rVV10 is 0.78 eV, and the swap leaves no level deep in it, and no free electrons or holes.", "A learned potential (PET-OMat) gave DFT its first guess, and found no other low minimum by pushing the atoms around this pair, leaving aside any in which it goes back. Further pairs were relaxed only with that potential, which puts Cd–Si (4.10 Å) and Ag–Si (4.18 Å) higher, though it can misrank them."]}, "run_times": {"this_property": ["The learned potential PET-OMat, relaxations of a supercell with an antisite pair (64 atoms, 3 defect positions): 55 s on 16 vCPUs (AMD EPYC).", "r²SCAN+rVV10 relaxation in a fixed cell, 2 runs (64 atoms, 9 k-points): 2.0 min (5 steps) and 3.2 min (6 steps) on 16 vCPUs (Intel Xeon).", "r²SCAN+rVV10 single point, 3 runs (64 atoms): from 2.5 min to 3.0 min (both of those: 9 k-points, spin-polarised) on 16 vCPUs (Intel Xeon), summing to 8.4 min.", "r²SCAN+rVV10 single point (8 atoms, 72 k-points): 7 s on 4 vCPUs (AMD EPYC 9R45).", "Together these used 3.9 vCPU-hours.", "Its runs, timed or not, include those on the perfect crystal."]}}